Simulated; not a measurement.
{"subject": "Segregation of Ag to the coincidence interface of Cu(111) with N-terminated TiN(111)", "series": ["Guests at the coincidence interface of Cu(111) with N-terminated TiN(111), in which the guest changes", "Ag at the interfaces of Cu (fcc), in which the other material or the faces that meet changes"], "method": "Plane-wave PAW r²SCAN, at a cutoff of 510 eV, with no spin–orbit coupling, zero-point energy or entropy. The periodic cell has 147 sites and one guest for every 0.66 nm² of the interface, 8.8 Å from its images. Its size is fixed, and its second interface, whose atoms are held, is 14.0 Å away across the Cu. The learned potential PET-MAD proposed forms at the interface from 19 starts. r²SCAN relaxed 4 of those forms, mostly the likeliest to be lowest. The perfect crystal, in a cell of 108 sites, was searched likewise. The starts had the guest both on sites and in holes, and an atom that it replaces goes to the perfect crystal. A guest beside a vacancy wasn't tried, and a large one may lie lower there. Nor was it tried on the sites of the TiN or inside that, where it may lie lower. Relaxations ran to 0.015 eV/Å, looser than the program's default, on 6 k-points with a Gaussian smearing of 0.25 eV. Each energy is a single point on 36 k-points, at a smearing of 0.15 eV, with a search for lower electronic states, extrapolated to no smearing. In those the program solves a few k-points and interpolates to the rest, which isn't its default, and the search's trials take a coarser mesh. The other cells' meshes are about as dense. The other methods are such single points on r²SCAN's lowest structures, scaled to their own volume of Cu: PBEsol (480 eV, lengths × 0.9964) and RPBE (480 eV, lengths × 1.0269). Neighbours are an element's atoms up to 1.25 times as far as its nearest. A segregation energy is a form's energy less that of the guest's lowest form in the perfect crystal, so a negative one means that the interface binds it. Whether the guest would dissolve or precipitate isn't tested.", "known_errors": "In our tests on 6 cases at interfaces, twice the area moved the lowest segregation energy by 0.04 eV on average (8% of the mean size, and at most 0.11 eV), and the change in the work of separation by 0.07 eV on average (8% of the mean size, and at most 0.18 eV). Harder searches on other potentials found a form over 0.05 eV lower, in the bulk or at the interface, in none of 20 random cases, and on the faces in 4 of 20. None of those tests had a compound wire or SiO2. ", "lab_check": "Too few measurements could be compared to pass or fail our segregation energies at interfaces. Against the only one, a loosely measured enthalpy at Al's interface with Al₂O₃, r²SCAN bound the guest too weakly, by 57% of the measured size.", "clean_interface": {"method": "r²SCAN", "surface_cells_of_wire_and_partner": [4, 3], "angle_between_their_shortest_lattice_vectors_deg": 30.0, "wire_strain_percent": 0, "partner_principal_strains_percent": [-2.4, -2.4], "wire_thickness_A": 14.0, "partner_thickness_A": 8.9, "wire_atoms_in_a_full_layer": 12, "wire_atoms_added_at_the_interface": 0, "wires_outer_layers": [{"atoms": 12, "spacing_from_the_partners_first_layer_A": 1.69}], "pairs_across_the_interface": {"Cu-N": {"shortest_A": 1.9, "within_2.44_A": {"pairs_per_nm2": 31.6, "mean_A": 2.13}}, "Cu-Ti": {"shortest_A": 2.81, "within_3.5_A": {"pairs_per_nm2": 27.1, "mean_A": 3.06}}}, "work_of_separation_J_m2": 2.07, "work_of_parting_one_layer_within_the_wire_J_m2": 3.47, "found_by": "learned potentials' searches over translations and the number of the wire's atoms, with the lowest forms relaxed in r²SCAN. The orientation and termination were chosen, and the interface was kept sharp."}, "in_the_perfect_crystal": [{"form": "in place of Cu", "r²SCAN": {"site_without_the_guest": {"neighbours": "12 Cu at a mean 2.53 Å", "Voronoi_volume_A3": 11.4}, "guest_to_neighbours_A": {"Cu": [2.59, 2.59, 2.59, 2.59, 2.59, 2.59, 2.59, 2.59, 2.59, 2.59, 2.59, 2.59]}, "guest_Voronoi_volume_A3": 12.3, "largest_move_of_the_host_A": 0.06, "guest_Bader_charge_e": -0.17}}], "at_the_interface": [{"form": "in place of Cu, 2.9 Å from the plane (the roomiest site)", "such_places_per_nm2": 4.52, "r²SCAN": {"site_without_the_guest": {"neighbours": "12 Cu at a mean 2.53 Å", "Voronoi_volume_A3": 11.5}, "guest_to_neighbours_A": {"Cu": [2.58, 2.58, 2.58, 2.59, 2.59, 2.59, 2.59, 2.59, 2.59, 2.62, 2.62, 2.62]}, "guest_Voronoi_volume_A3": 12.4, "largest_move_of_the_host_A": 0.09, "guest_Bader_charge_e": -0.17, "segregation_energy_eV": -0.01}}, {"form": "in place of Cu, 2.9 Å from the plane", "such_places_per_nm2": 13.55, "r²SCAN": {"site_without_the_guest": {"neighbours": "12 Cu at a mean 2.52 Å", "Voronoi_volume_A3": 11.4}, "guest_to_neighbours_A": {"Cu": [2.52, 2.56, 2.56, 2.58, 2.59, 2.59, 2.59, 2.6, 2.6, 2.61, 2.62, 2.63]}, "guest_Voronoi_volume_A3": 12.2, "largest_move_of_the_host_A": 0.08, "guest_Bader_charge_e": -0.17, "segregation_energy_eV": 0.05}}, {"form": "in place of Cu, 0.8 Å from the plane", "such_places_per_nm2": 13.55, "r²SCAN": {"site_without_the_guest": {"neighbours": "2 N at a mean 2.17 Å, 9 Cu at a mean 2.53 Å and 3 Ti at a mean 3.28 Å", "Voronoi_volume_A3": 10.9}, "guest_to_neighbours_A": {"N": [2.36, 2.37], "Cu": [2.53, 2.54, 2.55, 2.56, 2.58, 2.58, 2.58, 2.59, 2.6], "Ti": [2.97, 3.64, 3.64]}, "guest_Voronoi_volume_A3": 11.9, "largest_move_of_the_host_A": 0.13, "guest_Bader_charge_e": 0.1, "segregation_energy_eV": 0.25}}, {"form": "in place of Cu, 1.0 Å from the plane (the tightest site)", "such_places_per_nm2": 4.52, "r²SCAN": {"site_without_the_guest": {"neighbours": "1 N at a mean 1.90 Å and 9 Cu at a mean 2.50 Å", "Voronoi_volume_A3": 10.6}, "guest_to_neighbours_A": {"N": [2.09], "Cu": [2.49, 2.49, 2.49, 2.58, 2.58, 2.58, 2.61, 2.61, 2.61]}, "guest_Voronoi_volume_A3": 11.7, "largest_move_of_the_host_A": 0.13, "guest_Bader_charge_e": 0.02, "segregation_energy_eV": 0.41}}], "lowest_form": {"segregation_energy_eV": {"r²SCAN": -0.01, "PBEsol": -0.05, "RPBE": -0.06}, "agreement": "In RPBE the interface binds the guest. In r²SCAN and PBEsol the value is within 0.05 eV of zero. They span 0.05 eV, or 83% of the largest."}, "cohesion": {"method": "The cell is parted between its two materials by 13 Å of vacuum, with a dipole correction, and relaxed. The change in the work of separation is the guest's energy on the faces less that in its lowest form at the interface (Rice and Wang's measure), so a positive one strengthens it and a negative one embrittles it. This is ideal brittle parting, with no plasticity, and it matters only as far as the guest gathers there. r²SCAN relaxed 5 forms on the faces, all but one from the potential. The two materials stay joined at the cell's second interface.", "lab_check": "This sort missed its lab check, of the sign of a guest's effect on adhesion. With the guest in the lowest form that counted on either face, r²SCAN (in some cases r²SCAN+rVV10) had the right sign in 12 of 13 cases where it lowers a measured adhesion, and in 6 of 11 where it raises one (3 of 11 before we found values on oxides' faces unsound, and stopped counting them). With the guest kept on the wire's face those were 9 of 13 and 9 of 11. Most of the measurements are loose, and a bare face can be far more reactive than a real one.", "with_the_guest_on_the_face_of_the_wire": {"form": "in place of Cu, 0.3 Å beyond the outermost plane of the face of Cu", "r²SCAN": {"site_without_the_guest": {"neighbours": "9 Cu at a mean 2.52 Å"}, "guest_off_that_site_A": 0.31, "guest_to_neighbours_A": {"Cu": [2.6, 2.6, 2.6, 2.6, 2.6, 2.6, 2.75, 2.75, 2.75]}, "largest_move_of_the_host_A": 0.06, "guest_Bader_charge_e": -0.13, "change_in_work_function_eV": -0.02, "segregation_energy_eV": -0.58}, "change_in_work_of_separation_eV_per_guest": {"r²SCAN": -0.57, "PBEsol": -0.5, "RPBE": -0.44}}, "with_the_guest_on_the_face_of_the_other_material": {"form": "added, 1.7 Å beyond the outermost plane of the face of TiN", "r²SCAN": {"guest_to_neighbours_A": {"N": [2.35, 2.35, 2.35], "Ti": [3.05, 3.05, 3.05]}, "largest_move_of_the_host_A": 0.06, "guest_Bader_charge_e": 0.7, "change_in_work_function_eV": -2.17}}}, "structure": {"about": "The lowest form at the interface, relaxed in r²SCAN, in Å, from the guest outwards. The interface is normal to z.", "cell": [[7.585, 4.379, 0.0], [-7.585, 4.379, 0.0], [0.0, 0.0, 22.909]], "atoms": "Ag 0.00 0.00 0.00; Cu -1.28 2.24 -0.06; Cu -1.30 -2.23 -0.06; Cu 2.58 -0.01 -0.06; Cu -2.59 -0.02 -0.06; Cu 1.28 2.25 -0.06; Cu 0.02 1.49 2.11; Cu 1.31 -2.23 -0.06; Cu 1.28 -0.77 2.11; Cu -1.31 -0.73 2.11; Cu 1.29 0.74 -2.16; Cu 0.00 -1.49 -2.16; Cu -1.29 0.74 -2.16; Cu 2.52 1.45 1.89; Cu -2.52 1.45 1.89; Cu 0.00 -2.91 1.89; Cu 0.00 2.91 -2.13; Cu -2.52 -1.46 -2.13; Cu 2.52 -1.46 -2.13; N 0.00 0.00 3.67; Cu 3.80 -0.72 2.04; Cu 0.00 4.37 -0.06; Cu -3.79 -2.19 -0.06; Cu 3.79 -2.18 -0.06; Cu -3.82 -0.76 2.04; Cu -3.80 0.73 -2.13; Cu 3.80 0.73 -2.13; Cu 0.00 1.46 -4.20; Cu 1.26 -0.73 -4.20; Cu -1.27 -0.73 -4.20; N 0.00 2.92 3.65; N 2.53 -1.47 3.65; N -2.53 -1.46 3.65; N 2.52 1.46 3.79; N -2.53 1.45 3.79; N 0.00 -2.92 3.79; Ti 0.84 1.46 4.75; Ti -1.68 0.00 4.75; Ti 0.84 -1.46 4.75; Cu -5.06 0.00 -0.02; Cu 5.06 0.00 -0.02; Cu 2.54 1.46 -4.20; Cu -2.54 1.46 -4.20; Cu 0.00 -2.93 -4.20; Cu -5.02 1.45 2.04; Cu 5.07 1.45 2.04; Cu -5.05 -1.45 -2.13; Cu 5.05 -1.45 -2.13; Cu 1.26 3.64 -4.19; Cu 3.79 -0.73 -4.19; Cu -1.27 3.64 -4.19; Cu 2.52 -2.92 -4.19; Cu -3.79 -0.73 -4.19; Cu -2.53 -2.92 -4.19; Ti 3.37 -0.01 4.73; Ti -1.68 2.92 4.73; Ti -1.69 -2.92 4.73; N 5.06 0.00 3.66; N -5.06 0.00 3.66; Cu 0.00 0.00 -6.24; N 1.68 0.00 6.06; N -0.84 1.46 6.06; N -0.85 -1.46 6.06; Ti -4.21 -1.46 4.73; Ti -4.22 1.46 4.73; Cu 6.31 -0.74 2.04; Cu -6.33 -0.70 2.04; Cu 6.32 0.72 -2.13; Cu -6.32 0.72 -2.13; Cu 2.52 -0.01 -6.25; Cu 1.26 2.19 -6.25; Cu -1.27 2.19 -6.25; Cu 1.26 -2.19 -6.25; Cu -1.27 -2.19 -6.25; Cu -2.53 -0.01 -6.25; N 1.68 2.92 6.06; N 1.69 -2.92 6.06; N -3.37 0.00 6.06; Ti 0.00 0.00 7.29; N 4.21 -1.46 6.05; N 4.21 1.46 6.05; Cu -0.01 4.37 -6.25; Cu 3.78 -2.19 -6.25; Cu -3.79 -2.19 -6.25; Ti 2.53 1.46 7.28; Ti 0.00 2.92 7.28; Ti 2.53 -1.46 7.28; Ti -2.53 1.46 7.28; Ti 0.00 -2.92 7.28; Ti -2.53 -1.46 7.28; Cu 5.05 0.00 -6.23; Cu -5.06 0.00 -6.23; Ti -6.74 -0.01 4.73; Cu 1.25 0.73 -8.30; Cu 0.00 -1.45 -8.30; Cu -1.26 0.72 -8.30; N 0.84 1.46 8.51; N 0.84 -1.46 8.51; N -1.69 0.00 8.51; Cu 0.00 2.92 -8.34; Cu 2.52 -1.46 -8.34; Cu -2.53 -1.46 -8.34; Ti 5.05 0.00 7.28; Ti -5.06 0.00 7.28; N 6.74 0.00 6.05; Cu 3.79 0.72 -8.30; N 3.37 0.00 8.51; N -1.69 2.92 8.51; N -1.69 -2.92 8.51; Cu -3.81 0.73 -8.30; N -4.22 -1.46 8.51; N -4.22 1.46 8.51; Cu -5.05 -1.45 -8.30; Cu 5.06 -1.45 -8.30; Ti 1.68 -0.01 9.83; Ti -0.84 1.46 9.83; Ti -0.85 -1.46 9.83; Ti 1.68 2.92 9.83; Ti 1.69 -2.92 9.83; Ti -3.38 -0.01 9.83; Cu 6.30 0.73 -8.30; Cu -6.32 0.72 -8.30; Cu 1.27 -0.71 -10.39; Cu -0.03 1.46 -10.39; Cu -1.26 -0.75 -10.39; Cu 2.52 1.46 -10.24; Cu 0.00 -2.92 -10.24; Cu -2.53 1.46 -10.24; Ti 4.21 -1.46 9.83; Ti 4.22 1.46 9.83; N -6.74 0.00 8.51; N 0.00 0.00 10.92; Cu 1.27 3.63 -10.39; Cu 2.50 -2.92 -10.39; Cu -3.78 -0.71 -10.39; Cu 3.80 -0.75 -10.39; N 2.52 1.46 10.77; N 0.00 -2.92 10.77; N -2.53 1.46 10.77; N 2.52 -1.46 10.91; N 0.00 2.92 10.91; N -2.53 -1.46 10.91; Cu 5.03 1.46 -10.39; Ti 6.73 -0.01 9.83; N 5.05 0.00 10.92; N -5.06 0.00 10.92; Cu 6.33 -0.71 -10.39"}, "run_times": ["relaxations with the learned potential PET-MAD, which propose the guest's sites, 3 runs (108 to 147 atoms): 132 to 532 s each on 16 vCPUs (AMD EPYC).", "r²SCAN relaxation, 10 runs (108 to 147 atoms): 95 to 776 s each on 8 vCPUs (AMD EPYC, Intel Xeon).", "r²SCAN single point, with a search for lower electronic states, in the DFT code, 4 runs (108 to 148 atoms): 36 to 95 s each on one H200.", "r²SCAN single point, with a search for lower electronic states, in the DFT code, 5 runs (108 to 147 atoms): 894 to 1,160 s each on 16 vCPUs (AMD EPYC, Intel Xeon).", "PBEsol stresses of the perfect crystal, for its lattice, in the DFT code (1 atoms): 4 s on 16 vCPUs (AMD EPYC).", "PBEsol single point, with a search for lower electronic states, in the DFT code, 3 runs (108 to 147 atoms): 367 to 811 s each on 16 vCPUs (AMD EPYC, Intel Xeon).", "PBEsol single point, with a search for lower electronic states, in the DFT code, 4 runs (108 to 148 atoms): 22 to 46 s each on one H200.", "RPBE stresses of the perfect crystal, for its lattice, in the DFT code (1 atoms): 5 s on 16 vCPUs (AMD EPYC).", "RPBE single point, with a search for lower electronic states, in the DFT code, 2 runs (108 to 147 atoms): 416 to 934 s each on 16 vCPUs (AMD EPYC, Intel Xeon).", "RPBE single point, with a search for lower electronic states, in the DFT code (108 atoms): 30 s on one H100.", "r²SCAN single point, with a search for lower electronic states, in the DFT code, 2 runs (147 atoms): 46 to 67 s each on one H100.", "RPBE single point, with a search for lower electronic states, in the DFT code, 5 runs (147 to 148 atoms): 29 to 48 s each on one H200.", "r²SCAN relaxation, 3 runs (147 to 148 atoms): 19 to 27 s each on one H100.", "r²SCAN relaxation, 4 runs (147 to 148 atoms): 18 to 28 s each on one H200.", "r²SCAN relaxation (147 atoms): 509 s on 16 vCPUs (AMD EPYC).", "PBEsol single point, with a search for lower electronic states, in the DFT code (147 atoms): 39 s on one H100."]}